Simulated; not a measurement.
{"formula": "WB", "space_group": "I4_1/amd", "property": "the elastic constants, and the bulk, shear and Young's moduli", "method": {"name": "small strains, starting from the crystal as relaxed in BLYP", "program": "our DFT code", "run_in": "BLYP", "as_run": ["Our DFT code strained the relaxed crystal, in BLYP."], "in_general": "The cell is strained slightly along each independent direction, its atoms are relaxed, and the elastic constants are read from the stresses, in the ground state's own method and magnetic order. The moduli are Hill's means for a dense polycrystal at 0 K. They say how a perfect crystal gives at first, and nothing of when it yields or breaks. Our DFT code, VASP or ABINIT gives the forces and stresses, and our own scripts fit the constants to them. Outside our DFT code they also relax the atoms, and they correct VASP's stress for its cutoff."}, "notes": ["Our DFT code strained the relaxed crystal, in BLYP."], "structure": {"origin_choice": 2, "cell": {"a": 3.174, "c": 17.186}, "sites": [["W", "8e", 0, 0.25, 0.0719], ["B", "8e", 0, 0.25, 0.2195]], "relaxed_in": "BLYP", "starting_structure": "a measured one from the Crystallography Open Database"}, "values": {"bulk_modulus_in_GPa": 312, "shear_modulus_in_GPa": 166, "Young's_modulus_in_GPa": 424}, "notes_on_the_results": {"notes": ["Elastic constants in GPa (atoms relaxed under strains of about 2%, x along a and y in the plane of a and b): C₁₁ = 499, C₁₂ = 214, C₁₃ = 223, C₃₃ = 488, C₄₄ = 182, C₆₆ = 203.", "A polycrystal, by Hill's mean: bulk modulus 312 GPa, shear modulus 166 GPa, Young's modulus 424 GPa, Poisson's ratio 0.27."]}, "run_times": {"this_calculation": ["Our DFT code, BLYP relaxation in a fixed cell for the elastic constants, 4 runs (8 atoms, 21×21×21 k-mesh): from 37 s to 84 s (both of those: 5 steps) on 16 vCPUs (AMD EPYC), summing to 4.1 min."]}}